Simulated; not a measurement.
{"formula": "EuI3O9", "space_group": "P2_1/c", "property": "magnetic ground state among collinear orders", "method": {"name": "r²SCAN", "program": "dft", "known_error": "On compounds whose moments are Eu's in our tests, it told rightly whether a magnet has a net moment or is an antiferromagnet in 40 of 65, gave a net moment to 25 of the 51 antiferromagnets, and gave moments to all 6 that have no magnetic order. Its competing phases and elements may have used any of our builds. Put on one zero, their energies agreed within 0.13 meV per atom in nine of ten, but about one magnetic run in fifty ended in another state."}, "notes": ["The moments are spins alone, and a site's is that within a sphere whose radius is about 0.4 of its atom's shortest bond.", "A label such as O4 counts that element's sites, in the structure's order.", "The values with spin–orbit coupling rest on a further run, with no atom moved and the spins started along c. All the others leave it out.", "r²SCAN puts Eu's filled 4f levels too high, which narrows the gap of a compound of divalent Eu or closes it, and its volume can be 5% too small. It also binds trivalent Eu too weakly, by about 0.6 eV for each Eu atom beyond its usual error, in our test against measurement.", "Beside the open 4f shell of trivalent Ce, Eu or Yb, the gap in r²SCAN usually opens at the 4f levels, and was 4 to 8 times too narrow in our tests on five oxides."], "caution": "Some of these results are doubtful; see the notes after them.", "values": {"magnetic_order": "ferromagnetic", "kind_of_order_is_decided_in_this_method": false, "net_moment_μB_per_formula_unit": 6.0, "magnetisation_T": 0.35, "site_moments_μB": {"Eu": 5.98, "O4": -0.03}, "with_spin_orbit": {"sizes_of_spin_moments_μB": {"Eu": 5.95}, "net_spin_moment_μB_per_formula_unit": 5.98}, "without_it_on_the_same_k_points": {"sizes_of_spin_moments_μB": {"Eu": 5.98}, "net_spin_moment_μB_per_formula_unit": 6.0}, "list_of_orders": [{"order": "parallel spins", "energy_meV_per_magnetic_atom": 0}, {"order": "spins opposed in none of the Eu–Eu pairs at 4.17 Å, none at 4.50 Å, all at 6.93 Å and all at 7.12 Å", "energy_meV_per_magnetic_atom": 0.3}, {"order": "spins opposed in none of the Eu–Eu pairs at 4.17 Å, none at 4.50 Å, none at 6.93 Å and all at 7.12 Å", "energy_meV_per_magnetic_atom": 0.3}, {"order": "spins opposed in none of the Eu–Eu pairs at 4.17 Å, none at 4.50 Å, all at 6.93 Å and none at 7.12 Å", "energy_meV_per_magnetic_atom": 0.4}, {"order": "spins opposed in all of the Eu–Eu pairs at 4.17 Å, all at 4.50 Å, none at 6.93 Å and none at 7.12 Å", "energy_meV_per_magnetic_atom": 2.2}]}, "structure": {"cell": {"a": 8.784, "b": 5.913, "c": 16.7, "beta": 114.64}, "sites": [["Eu", "4e", 0.1385, 0.2295, 0.098], ["I", "4e", 0.0698, 0.1836, 0.3506], ["I", "4e", 0.3587, 0.6419, 0.5221], ["I", "4e", 0.4176, 0.5962, 0.8001], ["O", "4e", 0.0638, 0.0575, 0.702], ["O", "4e", 0.0964, 0.6086, 0.6705], ["O", "4e", 0.0948, 0.088, 0.4594], ["O", "4e", 0.1319, 0.594, 0.4898], ["O", "4e", 0.3347, 0.5941, 0.8833], ["O", "4e", 0.3449, 0.1821, 0.2555], ["O", "4e", 0.3603, 0.0876, 0.9469], ["O", "4e", 0.3662, 0.0061, 0.6323], ["O", "4e", 0.4016, 0.0266, 0.1201]], "relaxed_in": "r²SCAN", "starting_structure": "a calculated one from the Materials Project"}, "ground_state": {"method": "r²SCAN", "program": "dft", "energy_above_hull_meV_per_atom": 0}, "notes_on_the_results": {"notes": ["By their coarse meshes of k-points, the list's energies can be several meV off.", "Its Eu has a moment of about 6 μB, which marks it as trivalent, or nearly so. The real trivalent ion has no moment in its ground state, since its orbital moment, which is left out here, cancels its spin. r²SCAN also puts its one empty majority-spin 4f level at or just above the Fermi level, which closes any real gap or makes it far too narrow.", "The magnetic order is undecided, since the lowest states are too close to rank with confidence. One of them has opposed spins and no net moment, and the values are for another.", "This is the lowest state found from 12 collinear starts. The list's distances and energies, per Eu, are from rougher runs with fewer k-points, on the structure relaxed from parallel spins. With the full k-points, and relaxed only where that promised a gain, the best other state lies 0.3 meV per Eu higher. In the rougher runs, an opposed order at +2.4 meV per Eu has a gap in r²SCAN that is 0.06 eV wider than parallel spins'. The list leaves out further states, from +1.2 up.", "The ground state's band edges weren't searched for again with spin–orbit coupling, so its gap with that may be too wide."]}}